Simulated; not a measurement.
{"formula": "KYRuH6", "space_group": "F-43m", "property": "effective masses", "method": {"name": "r²SCAN without spin–orbit coupling or phonons, as the bare bands' conductivity masses, averaged over each edge's carriers at 300 K", "program": "The DFT code and BoltzTraP2 26.3.1"}, "notes": ["The distance to the next band is the least at one k-point, among the states within 0.1 eV of the edge.", "Spin–orbit coupling splits a degenerate valence top, and in our tests on nine cubic crystals made the holes' density-of-states mass 1.8 times lighter.", "The remaining notes are on the crystal's structure and ground state.", "The gap in r²SCAN is typically 20 to 30% too narrow, by our tests."], "caution": "Some of these results are doubtful; see the notes after them.", "structure": {"cell": {"a": 7.286}, "sites": [["K", "4a", 0, 0, 0], ["Y", "4b", 0.5, 0.5, 0.5], ["Ru", "4c", 0.25, 0.25, 0.25], ["H", "24g", 0.0154, 0.25, 0.25]], "relaxed_in": "r²SCAN", "starting_structure": "a calculated one, made by putting other elements into a structure from the Materials Project or the Crystallography Open Database and relaxing it with the learned potential PET-OMat"}, "values": {"electron_mass_mₑ": 0.8, "electron_density_of_states_mass_mₑ": 1.6, "effective_density_of_conduction_states_at_300_K_per_cm3": 5.3e+19, "conduction_bottom_at": "X", "distance_to_the_next_conduction_band_eV": 0.73, "hole_mass_mₑ": 33, "hole_density_of_states_mass_mₑ": 38, "effective_density_of_valence_states_at_300_K_per_cm3": 5.8e+21, "valence_top_at": "Γ", "distance_to_the_next_valence_band_eV": 0.0}, "ground_state": {"method": "r²SCAN", "program": "dft", "energy_above_hull_meV_per_atom": 0, "magnetic_order": "none"}, "notes_on_the_results": {"notes": ["Three bands meet at the valence top, to within 5 meV."], "on_the_method": {"known_error": "We have no test on bands as narrow as its holes', whose masses depend strongly on the functional, and whose real carriers often hop as small polarons."}}, "run_times": {"this_property": ["r²SCAN single point with band energies, 3 runs (9 atoms, 5×5×5 k-mesh): from 5 s (bands at 29 k-points) to 8 s (bands at 67 k-points) on 4 vCPUs, summing to 20 s.", "r²SCAN single point with band energies, 2 runs (9 atoms, 5×5×5 k-mesh, bands at 320 k-points): 9 s each on 16 vCPUs.", "BoltzTraP2, band interpolation and Boltzmann transport (9 atoms, 4 bands, 160 irreducible k-points): 9 s on 4 vCPUs (AMD EPYC).", "Together these used 6.7 vCPU-minutes."]}}